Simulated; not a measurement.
{"formula": "OsSe2", "space_group": "Pa-3", "property": "relaxed structure and ground state", "method": {"name": "BEEF-vdW", "program": "VASP 6.6.1", "in_general": "The crystal is relaxed with density functional theory in VASP, a plane-wave PAW code, using BEEF-vdW, a nonlocal van der Waals functional that was trained on molecules, solids and surfaces, with spin. DFT starts from a learned potential's guess (PET-MAD or PET-OMat) where that lies near the starting structure, and from the starting structure too where the guess goes far. A few collinear magnetic orders are tried wherever a moment survives, and the relaxation keeps the starting symmetry unless such an order lowers it. All this is at 0 K, for perfectly ordered crystals, without zero-point energy, spin–orbit coupling or a Hubbard U. VASP gives the energies, forces and stresses, and our own optimiser moves the atoms and the cell, with the stress corrected for the finite cutoff."}, "values": {"volume_Å3_per_atom": 18.41, "density_g_per_cm3": 10.47, "formation_energy_eV_per_atom": -0.107, "band_gap_eV": 0.0, "magnetic_order": "none"}, "structure": {"cell": {"a": 6.045}, "sites": [["Os", "4a", 0, 0, 0], ["Se", "8c", 0.3776, 0.3776, 0.3776]], "relaxed_in": "BEEF-vdW", "starting_structure": "a measured one from the Crystallography Open Database", "before_relaxation": {"space_group": "Pa-3", "cell": {"a": 5.946}, "sites": [["Os", "4a", 0, 0, 0], ["Se", "8c", 0.382, 0.382, 0.382]]}}, "measured": ["Measured at an unlisted temperature: a = 5.946 Å (Stassen and Heyding, Canadian Journal of Chemistry, 1968; COD 9012407). The relaxed volume is 5.1% larger. In the measured cell, the relaxed fractional coordinates put every atom within 0.05 Å of its measured place. One Se atom's nearest Se in the measured crystal lies at 2.43 Å, and in the relaxed one those two lie 2.56 Å apart. Either the calculation or the measurement may be at fault, since published coordinates are often much less sure than the cell."], "notes_on_the_results": {"notes": ["Relaxed OsSe₂: space group Pa-3, 12 atoms in the primitive cell, 18.41 Å³ per atom, 10.47 g/cm³", "Neighbours: Os has 6 Se at 2.51 Å [OsSe₆ octahedron, angles 85 to 95°]. Se has 3 Os at 2.51 Å and 1 Se at 2.56 Å.", "Formation energy: −0.107 eV per atom, from hcp Os (space group P6_3/mmc) and trigonal Se (space group P3_121).", "Magnetism: no moments. No lower state came from starting with parallel spins.", "Band gap (BEEF-vdW): none, as the valence and conduction bands overlap, by at least 0.11 eV. The density of states at the Fermi level, averaged over about 0.1 eV, is 0.03 per eV per atom."]}, "run_times": {"this_calculation": ["VASP, BEEF-vdW single point, 4 runs (12 atoms): from 29 s (3×3×3 k-mesh, spin-polarised, light settings) to 60 s (108 k-points, spin-polarised, light settings) on 16 vCPUs (AMD EPYC), summing to 3.0 min.", "The learned potential PET-OMat, finite-difference Hessian to precondition DFT's relaxation (12 atoms): 14 s on 4 vCPUs (AMD EPYC).", "VASP, BEEF-vdW relaxation (12 atoms, 5×5×5 k-mesh, 3 steps): 82 s on 16 vCPUs (Intel Xeon).", "VASP, BEEF-vdW single point with band energies (12 atoms, 250 k-points, bands at 160 k-points): 3.2 min on 16 vCPUs (AMD EPYC).", "Together these used 2.0 vCPU-hours."]}}